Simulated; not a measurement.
{"material": "amorphous Be₀.₉Si₀.₁O₁.₁ on monolayer WS₂", "family": "amorphous insulators on monolayer channels", "design": {"channel": "WS2", "host": "Be", "guest": "Si", "share": 0.1, "nitrogen": 0}, "what": "one periodic stack of amorphous Be₀.₉Si₀.₁O₁.₁ and monolayer WS₂, with two interfaces", "formula": "Be68W12H8O88S24Si8", "method": "A stack is periodic, with one perfect trigonal prismatic sheet of 12 formula units between the two faces of a film of the insulator. The film was melted and quenched alone by the learned potential PET-MAD, with every mass set to 25 u, and four hydrogens on each face, which extra anions balance (two H₂O in an oxide). Restraints kept it within 21 Å, the anions apart, and each hydrogen on an anion near its face. That potential, with D3's dispersion, laid the sheet on the film and set the stack's height. Then r²SCAN+rVV10 relaxed its atoms for up to about eight steps at Γ, and r²SCAN at one other k-point lined up the sheet and the film's middle by the potentials at their atoms. The insulator's edges are medians over 6 cells of the glass alone, which PET-MAD quenched and r²SCAN relaxed. They are from PBE0 with 1/ε∞ of exact exchange, in one snapshot of PET-MAD's zero-point and 300 K vibrations. The sheet is cut from the 2H crystal, as r²SCAN+rVV10 relaxes that. Its edges are the free sheet's in HSE06, each moved as spin–orbit coupling moves r²SCAN's. The code is our DFT code, but for the crystal, the spin–orbit shifts and the glass's ε∞, which are VASP's.", "check_against_measurements": {"summary": "This method failed its check, against 20 barriers for holes by photoemission on MoS₂ and WS₂ of one or more layers. A change of insulator was 1.31 eV off (root mean square), where 0.5 was allowed and predicting no change gives 1.28. The values were 1.0 eV off, and the worst, one each of TiO₂ and ZnO, 2.5 eV. Three changes of channel on silica were 0.95 eV off, against 0.57. Six conduction edges by internal photoemission were from 0.4 eV too low to 1.4 eV too high. These figures are from before hydrogen was tethered to the anions in the melt. The channel's gap, which the barrier for electrons subtracts, is unchecked, as are the density, the permittivity and the bonds.", "properties": {}}, "caveats": ["The barriers rest on the dipoles of the film's faces, which the potential and the assumed amount of hydrogen set, and the standard errors leave that out. The potential feels no long-range field, and nothing keeps a film unpolarised. So a stack's barriers are for the film's middle, between faces whose own can differ by 2 eV. An insulator that is grown on a sheet may meet it quite differently, and its screening of the sheet's gap isn't included.", "A stack has a gap if r²SCAN gives it over 0.3 eV at its one k-point. The others are averaged in, and the mean is unsound if they are the majority.", "By our own rule, a cell is partly crystallised if its cations' strongest Bragg peak is over half a perfect crystal's. Glassy ones have 0.15 to 0.4 of it, and some lie between.", "The hybrid's gaps of these glasses can miss those of real films by about 2 eV either way. Silica's is 9.9 eV against a measured 8.9 (Afanas'ev and Stesmans, 2000).", "The quick quench leaves defects in some films, such as molecules of water, or silicon with under four anions."], "this_stack": {"electron_barrier_ev": 3.117, "hole_barrier_ev": 3.277, "r2scan_gap_at_one_k_point_ev": 2.437}, "mean_of_all_stacks": {"electron_barrier_ev": 3.267, "hole_barrier_ev": 3.126, "percent_with_a_gap": 100.0}, "partly_crystallised": false, "strongest_bragg_peak_of_the_cations": 0.105, "closest_pair_across_without_hydrogen": {"atoms": "S–O", "angstrom": 2.97}, "hydrogens_on_no_anion": 0, "oxygens_with_two_or_more_hydrogens": 1, "silicons_with_under_four_anions": 0, "quench_ps": 14.7, "structure_from_learned_potential": {"lattice_angstrom": [[10.97, 0.0, 0.0], [-5.485, 9.5, 0.0], [0.0, 0.0, 25.508]], "sites_fractional": [["W", 0.1614, 0.6702, 0.06], ["S", 0.8262, 0.3368, 0.9987], ["S", 0.8283, 0.3378, 0.1214], ["W", 0.3261, 0.0027, 0.0606], ["S", 0.9949, 0.6701, 0.999], ["S", 0.9945, 0.6703, 0.1208], ["W", 0.1603, 0.1701, 0.0592], ["S", 0.8273, 0.8366, 0.9981], ["S", 0.8272, 0.8377, 0.1207], ["W", 0.3275, 0.5038, 0.0593], ["S", 0.9935, 0.1698, 0.9981], ["S", 0.9939, 0.17, 0.1206], ["W", 0.4938, 0.8369, 0.06], ["S", 0.1604, 0.5037, 0.9982], ["S", 0.1607, 0.5027, 0.1209], ["W", 0.4935, 0.3375, 0.0609], ["S", 0.1611, 0.0031, 0.9983], ["S", 0.1598, 0.0045, 0.121], ["W", 0.6603, 0.6711, 0.0599], ["S", 0.3286, 0.3368, 0.9983], ["S", 0.325, 0.3368, 0.1205], ["W", 0.8265, 0.0033, 0.0594], ["S", 0.4943, 0.6711, 0.9981], ["S", 0.4933, 0.6696, 0.1211], ["W", 0.6614, 0.1703, 0.0607], ["S", 0.3272, 0.8376, 0.9989], ["S", 0.3272, 0.8367, 0.1216], ["W", 0.8278, 0.5034, 0.0602], ["S", 0.4939, 0.1698, 0.0008], ["S", 0.4934, 0.1708, 0.1219], ["W", 0.994, 0.837, 0.0596], ["S", 0.6612, 0.5042, 0.9996], ["S", 0.6614, 0.505, 0.1214], ["W", 0.9935, 0.3366, 0.0595], ["S", 0.6598, 0.0043, 0.9988], ["S", 0.6608, 0.0032, 0.1215], ["Be", 0.2993, 0.0309, 0.6887], ["O", 0.4713, 0.4968, 0.3017], ["Be", 0.1293, 0.6895, 0.3844], ["O", 0.9508, 0.4464, 0.7512], ["Be", 0.8507, 0.6764, 0.2508], ["O", 0.1549, 0.8687, 0.8494], ["O", 0.2298, 0.0075, 0.3033], ["O", 0.9647, 0.0735, 0.7835], ["Be", 0.2097, 0.4743, 0.4125], ["Be", 0.3402, 0.7244, 0.327], ["Be", 0.9817, 0.2463, 0.452], ["O", 0.2264, 0.4441, 0.5498], ["Be", 0.2691, 0.4691, 0.6096], ["O", 0.8812, 0.6417, 0.508], ["Be", 0.4595, 0.9055, 0.672], ["O", 0.4224, 0.3478, 0.5939], ["O", 0.5589, 0.6533, 0.4402], ["O", 0.3155, 0.7169, 0.5326], ["Be", 0.2952, 0.8171, 0.4936], ["O", 0.3368, 0.1655, 0.6592], ["O", 0.5954, 0.2453, 0.8054], ["O", 0.8009, 0.5193, 0.2582], ["Be", 0.4702, 0.6664, 0.3966], ["O", 0.8132, 0.4568, 0.6142], ["O", 0.46, 0.7786, 0.3682], ["Be", 0.3083, 0.95, 0.3296], ["Be", 0.7476, 0.6306, 0.5358], ["O", 0.9454, 0.6501, 0.6909], ["O", 0.7753, 0.1546, 0.7718], ["O", 0.9103, 0.4878, 0.3494], ["Be", 0.6333, 0.7583, 0.4818], ["O", 0.1687, 0.5205, 0.8199], ["O", 0.0187, 0.2804, 0.7183], ["Be", 0.0168, 0.6339, 0.5298], ["O", 0.0554, 0.4984, 0.6539], ["Si", 0.9857, 0.8215, 0.6948], ["Be", 0.8086, 0.0597, 0.4773], ["Be", 0.8933, 0.5582, 0.7539], ["Be", 0.3398, 0.6416, 0.6853], ["O", 0.7351, 0.5096, 0.7616], ["O", 0.8123, 0.7699, 0.2845], ["O", 0.4951, 0.4209, 0.8138], ["Be", 0.1932, 0.5605, 0.5327], ["O", 0.3649, 0.7674, 0.8701], ["O", 0.6894, 0.9189, 0.4931], ["O", 0.4602, 0.9142, 0.611], ["O", 0.3498, 0.5054, 0.3921], ["O", 0.1586, 0.1791, 0.5206], ["O", 0.4357, 0.0363, 0.8802], ["Be", 0.0798, 0.4569, 0.7102], ["O", 0.9748, 0.8061, 0.2221], ["Be", 0.7039, 0.3683, 0.5671], ["Be", 0.8087, 0.1876, 0.637], ["O", 0.2757, 0.7719, 0.7796], ["Be", 0.6332, 0.1377, 0.7849], ["Be", 0.528, 0.7194, 0.7464], ["O", 0.4093, 0.9854, 0.7044], ["O", 0.3995, 0.4103, 0.4933], ["Be", 0.5187, 0.5708, 0.8211], ["Be", 0.5026, 0.0447, 0.4652], ["O", 0.1414, 0.7929, 0.5063], ["Be", 0.3033, 0.6687, 0.8153], ["Be", 0.8899, 0.133, 0.5682], ["O", 0.8383, 0.8413, 0.387], ["O", 0.6104, 0.1663, 0.4293], ["Be", 0.486, 0.192, 0.8516], ["O", 0.9006, 0.3294, 0.4343], ["Be", 0.3853, 0.3512, 0.2725], ["Be", 0.1568, 0.7804, 0.8031], ["O", 0.7487, 0.5781, 0.355], ["O", 0.148, 0.9206, 0.7041], ["O", 0.4248, 0.626, 0.7947], ["O", 0.6318, 0.9311, 0.8747], ["Si", 0.562, 0.0718, 0.5805], ["O", 0.384, 0.8986, 0.4461], ["O", 0.6157, 0.6466, 0.7244], ["Be", 0.6419, 0.516, 0.7151], ["Be", 0.0766, 0.2227, 0.7643], ["O", 0.7683, 0.3448, 0.5139], ["O", 0.5643, 0.3195, 0.8977], ["Be", 0.9897, 0.7565, 0.852], ["Be", 0.4857, 0.2846, 0.6371], ["O", 0.0482, 0.6913, 0.5926], ["O", 0.3353, 0.6429, 0.2796], ["O", 0.9081, 0.8457, 0.8469], ["O", 0.2397, 0.53, 0.722], ["Be", 0.7448, 0.7715, 0.7477], ["O", 0.4581, 0.0234, 0.352], ["Be", 0.0636, 0.0215, 0.5224], ["Be", 0.9471, 0.9301, 0.7967], ["Be", 0.7878, 0.7387, 0.3424], ["Be", 0.8089, 0.0377, 0.7782], ["Be", 0.0446, 0.5279, 0.7991], ["Be", 0.6166, 0.3914, 0.7931], ["Be", 0.8662, 0.5811, 0.3969], ["O", 0.5863, 0.2266, 0.6043], ["O", 0.6884, 0.726, 0.5354], ["O", 0.2268, 0.3188, 0.7854], ["O", 0.2148, 0.3356, 0.6433], ["O", 0.6413, 0.3188, 0.3402], ["O", 0.1329, 0.55, 0.3977], ["Be", 0.7582, 0.8838, 0.5398], ["Be", 0.6588, 0.8308, 0.8406], ["O", 0.7454, 0.4515, 0.4325], ["Be", 0.3885, 0.4066, 0.3542], ["Be", 0.703, 0.338, 0.658], ["O", 0.902, 0.2028, 0.5114], ["Be", 0.4171, 0.8878, 0.3874], ["O", 0.099, 0.9557, 0.5717], ["Si", 0.9678, 0.5705, 0.6374], ["Be", 0.2932, 0.2599, 0.6294], ["Si", 0.9642, 0.9763, 0.4136], ["Be", 0.9766, 0.4426, 0.3926], ["O", 0.5157, 0.9773, 0.7954], ["O", 0.9076, 0.8507, 0.6481], ["Si", 0.2306, 0.3373, 0.5055], ["O", 0.1474, 0.3531, 0.4541], ["O", 0.0397, 0.5081, 0.5202], ["Be", 0.4861, 0.4077, 0.5422], ["O", 0.6005, 0.3908, 0.6775], ["Si", 0.4939, 0.9356, 0.8575], ["Be", 0.969, 0.9366, 0.6005], ["Be", 0.2573, 0.4779, 0.7777], ["O", 0.1046, 0.0677, 0.3797], ["Si", 0.1589, 0.0988, 0.3182], ["O", 0.4133, 0.3043, 0.2219], ["Be", 0.0157, 0.7804, 0.467], ["Be", 0.2795, 0.012, 0.8586], ["Be", 0.3364, 0.2905, 0.8115], ["Be", 0.9463, 0.9026, 0.2627], ["O", 0.3458, 0.6291, 0.6251], ["Be", 0.4596, 0.4845, 0.4367], ["Be", 0.9158, 0.3576, 0.5064], ["O", 0.0269, 0.0519, 0.2795], ["O", 0.6473, 0.467, 0.5369], ["Be", 0.6271, 0.4214, 0.3887], ["O", 0.4816, 0.3884, 0.3978], ["Be", 0.7622, 0.4797, 0.4923], ["O", 0.4624, 0.7904, 0.7085], ["Si", 0.7721, 0.464, 0.3166], ["Be", 0.3804, 0.7526, 0.5875], ["O", 0.0107, 0.7044, 0.4136], ["Be", 0.4035, 0.8881, 0.7512], ["Be", 0.742, 0.3018, 0.4486], ["Be", 0.866, 0.278, 0.7321], ["O", 0.9027, 0.8225, 0.7482], ["O", 0.0066, 0.9244, 0.469], ["Be", 0.5683, 0.1666, 0.3701], ["O", 0.8991, 0.9921, 0.561], ["Be", 0.1193, 0.8351, 0.5633], ["O", 0.8621, 0.6433, 0.8916], ["O", 0.7697, 0.2538, 0.6812], ["O", 0.246, 0.7896, 0.3465], ["O", 0.4958, 0.0525, 0.5245], ["O", 0.6993, 0.8669, 0.7796], ["Be", 0.0634, 0.2718, 0.6606], ["O", 0.3282, 0.1606, 0.8394], ["O", 0.2752, 0.2686, 0.3173], ["O", 0.9486, 0.2039, 0.6214], ["O", 0.0028, 0.6509, 0.8032], ["O", 0.6335, 0.6827, 0.8576], ["Be", 0.7821, 0.7148, 0.8693], ["O", 0.7169, 0.0915, 0.59], ["O", 0.9119, 0.088, 0.4315], ["H", 0.4378, 0.5608, 0.2902], ["H", 0.2555, 0.6029, 0.2569], ["H", 0.0608, 0.8249, 0.2058], ["H", 0.4989, 0.3746, 0.2058], ["H", 0.5354, 0.388, 0.8898], ["H", 0.5353, 0.2845, 0.9334], ["H", 0.8299, 0.5469, 0.8997], ["H", 0.3904, 0.7273, 0.8989]]}, "structure_after_r2scan": {"lattice_angstrom": [[10.97, 0.0, 0.0], [-5.485, 9.5, 0.0], [0.0, 0.0, 25.508]], "sites_fractional": [["W", 0.1742, 0.6798, 0.065], ["S", 0.8399, 0.3466, 0.0035], ["S", 0.8413, 0.3473, 0.1268], ["W", 0.339, 0.0125, 0.0657], ["S", 0.0079, 0.6799, 0.0036], ["S", 0.0077, 0.6795, 0.1261], ["W", 0.1737, 0.1802, 0.0649], ["S", 0.8403, 0.8468, 0.0032], ["S", 0.8402, 0.8472, 0.1262], ["W", 0.3402, 0.5134, 0.0647], ["S", 0.007, 0.1801, 0.0032], ["S", 0.007, 0.1802, 0.1264], ["W", 0.5073, 0.8475, 0.0652], ["S", 0.1737, 0.5135, 0.0031], ["S", 0.1738, 0.513, 0.1264], ["W", 0.5063, 0.3472, 0.0661], ["S", 0.1739, 0.0131, 0.0035], ["S", 0.1726, 0.0134, 0.1269], ["W", 0.6735, 0.6808, 0.0649], ["S", 0.3409, 0.3466, 0.0033], ["S", 0.3388, 0.3473, 0.1266], ["W", 0.8402, 0.0136, 0.0648], ["S", 0.5069, 0.6812, 0.0033], ["S", 0.5065, 0.6799, 0.1265], ["W", 0.6746, 0.1802, 0.0657], ["S", 0.3406, 0.8472, 0.0038], ["S", 0.34, 0.8461, 0.127], ["W", 0.8406, 0.5133, 0.0651], ["S", 0.5064, 0.1791, 0.0057], ["S", 0.5069, 0.1796, 0.1271], ["W", 0.0069, 0.8465, 0.0649], ["S", 0.6731, 0.5136, 0.0042], ["S", 0.6743, 0.5148, 0.1269], ["W", 0.0071, 0.3468, 0.0648], ["S", 0.6736, 0.0142, 0.0036], ["S", 0.6743, 0.0133, 0.127], ["Be", 0.2977, 0.0307, 0.6884], ["O", 0.4728, 0.4934, 0.3008], ["Be", 0.1232, 0.6836, 0.3808], ["O", 0.9491, 0.4468, 0.7507], ["Be", 0.8494, 0.6776, 0.2509], ["O", 0.1543, 0.8708, 0.8478], ["O", 0.221, 0.9992, 0.299], ["O", 0.9647, 0.0747, 0.7827], ["Be", 0.2048, 0.4699, 0.4099], ["Be", 0.3317, 0.7158, 0.3242], ["Be", 0.9775, 0.2427, 0.4504], ["O", 0.2211, 0.4388, 0.5485], ["Be", 0.2669, 0.4654, 0.6081], ["O", 0.8778, 0.6379, 0.5062], ["Be", 0.4564, 0.9048, 0.6706], ["O", 0.4172, 0.3486, 0.5927], ["O", 0.5565, 0.6512, 0.4366], ["O", 0.3128, 0.7122, 0.5302], ["Be", 0.2924, 0.8123, 0.4913], ["O", 0.3329, 0.1641, 0.6581], ["O", 0.5952, 0.2475, 0.8062], ["O", 0.7958, 0.5191, 0.2564], ["Be", 0.4662, 0.6625, 0.3931], ["O", 0.8097, 0.4543, 0.6129], ["O", 0.4542, 0.7739, 0.3647], ["Be", 0.3024, 0.9443, 0.326], ["Be", 0.7439, 0.6271, 0.5339], ["O", 0.9421, 0.6487, 0.6895], ["O", 0.7736, 0.1557, 0.7721], ["O", 0.9046, 0.4832, 0.3471], ["Be", 0.6293, 0.7548, 0.4792], ["O", 0.1676, 0.5217, 0.819], ["O", 0.0146, 0.2795, 0.7172], ["Be", 0.0131, 0.6298, 0.5282], ["O", 0.0526, 0.4977, 0.6532], ["Si", 0.9846, 0.8207, 0.6937], ["Be", 0.8073, 0.0544, 0.4764], ["Be", 0.8911, 0.558, 0.7533], ["Be", 0.3352, 0.64, 0.6833], ["O", 0.7328, 0.5098, 0.7606], ["O", 0.8022, 0.7677, 0.2826], ["O", 0.4933, 0.4219, 0.8127], ["Be", 0.1895, 0.556, 0.5313], ["O", 0.3621, 0.7688, 0.8689], ["O", 0.6841, 0.9148, 0.4909], ["O", 0.451, 0.9111, 0.6093], ["O", 0.3453, 0.5012, 0.3897], ["O", 0.1585, 0.1763, 0.5178], ["O", 0.435, 0.0384, 0.8804], ["Be", 0.0776, 0.4565, 0.7094], ["O", 0.9838, 0.8088, 0.2266], ["Be", 0.6992, 0.3648, 0.5657], ["Be", 0.8008, 0.1871, 0.6361], ["O", 0.2733, 0.7725, 0.7779], ["Be", 0.6312, 0.1389, 0.7851], ["Be", 0.5215, 0.7153, 0.7443], ["O", 0.4106, 0.9882, 0.7035], ["O", 0.3969, 0.4111, 0.4917], ["Be", 0.5165, 0.5714, 0.8208], ["Be", 0.4965, 0.0415, 0.4631], ["O", 0.1385, 0.7886, 0.5044], ["Be", 0.3013, 0.6702, 0.8141], ["Be", 0.8801, 0.1276, 0.568], ["O", 0.838, 0.8397, 0.3848], ["O", 0.6038, 0.1628, 0.427], ["Be", 0.4848, 0.1953, 0.8522], ["O", 0.8952, 0.3228, 0.4314], ["Be", 0.3955, 0.345, 0.2727], ["Be", 0.1545, 0.7819, 0.8014], ["O", 0.7447, 0.5752, 0.3534], ["O", 0.1474, 0.918, 0.7043], ["O", 0.4232, 0.627, 0.7938], ["O", 0.6296, 0.9317, 0.8748], ["Si", 0.5531, 0.0693, 0.5788], ["O", 0.3808, 0.8939, 0.4435], ["O", 0.6138, 0.648, 0.7233], ["Be", 0.6394, 0.5169, 0.7142], ["Be", 0.075, 0.2233, 0.7631], ["O", 0.764, 0.3402, 0.5124], ["O", 0.561, 0.3205, 0.8994], ["Be", 0.9892, 0.7588, 0.8516], ["Be", 0.4818, 0.2844, 0.6356], ["O", 0.045, 0.6884, 0.5911], ["O", 0.3232, 0.6272, 0.2784], ["O", 0.9063, 0.8457, 0.8456], ["O", 0.2376, 0.5293, 0.7209], ["Be", 0.7427, 0.7735, 0.7469], ["O", 0.4516, 0.0193, 0.349], ["Be", 0.0802, 0.0197, 0.5164], ["Be", 0.9464, 0.9306, 0.7955], ["Be", 0.7805, 0.735, 0.3407], ["Be", 0.8088, 0.0395, 0.7778], ["Be", 0.0425, 0.528, 0.7987], ["Be", 0.6155, 0.3931, 0.7932], ["Be", 0.8619, 0.5768, 0.3949], ["O", 0.5784, 0.2247, 0.6024], ["O", 0.6815, 0.7198, 0.5328], ["O", 0.2255, 0.3196, 0.784], ["O", 0.2081, 0.332, 0.6422], ["O", 0.6352, 0.3155, 0.3381], ["O", 0.1274, 0.5445, 0.3945], ["Be", 0.747, 0.8773, 0.5394], ["Be", 0.6582, 0.8325, 0.8405], ["O", 0.7418, 0.4479, 0.4308], ["Be", 0.3852, 0.4023, 0.3526], ["Be", 0.6999, 0.3398, 0.6579], ["O", 0.8979, 0.1983, 0.5102], ["Be", 0.4138, 0.8845, 0.3845], ["O", 0.0935, 0.9514, 0.568], ["Si", 0.9643, 0.5687, 0.6362], ["Be", 0.2888, 0.2587, 0.6288], ["Si", 0.9644, 0.9741, 0.4114], ["Be", 0.971, 0.4355, 0.3895], ["O", 0.5131, 0.9782, 0.7953], ["O", 0.9105, 0.8517, 0.6463], ["Si", 0.2277, 0.3351, 0.5035], ["O", 0.1434, 0.351, 0.4525], ["O", 0.0357, 0.5038, 0.5188], ["Be", 0.4826, 0.4076, 0.5408], ["O", 0.597, 0.3921, 0.676], ["Si", 0.4923, 0.9371, 0.8576], ["Be", 0.9642, 0.9356, 0.5974], ["Be", 0.2556, 0.4782, 0.7768], ["O", 0.106, 0.0653, 0.3779], ["Si", 0.1562, 0.0954, 0.3159], ["O", 0.4403, 0.2937, 0.2272], ["Be", 0.0133, 0.7753, 0.4645], ["Be", 0.2788, 0.0139, 0.8581], ["Be", 0.3352, 0.2913, 0.8104], ["Be", 0.939, 0.901, 0.2632], ["O", 0.342, 0.6261, 0.6231], ["Be", 0.4563, 0.4821, 0.4348], ["Be", 0.9113, 0.3524, 0.5067], ["O", 0.0206, 0.0517, 0.2795], ["O", 0.643, 0.4634, 0.5353], ["Be", 0.6226, 0.4173, 0.3873], ["O", 0.4767, 0.383, 0.3968], ["Be", 0.7585, 0.4756, 0.4906], ["O", 0.4591, 0.7886, 0.7064], ["Si", 0.7665, 0.4605, 0.3145], ["Be", 0.3766, 0.7499, 0.5855], ["O", 0.0067, 0.6997, 0.4112], ["Be", 0.4018, 0.8906, 0.7507], ["Be", 0.7381, 0.2965, 0.446], ["Be", 0.8625, 0.2775, 0.7316], ["O", 0.9006, 0.8229, 0.7466], ["O", 0.0092, 0.9218, 0.4661], ["Be", 0.5619, 0.1625, 0.3677], ["O", 0.8821, 0.9851, 0.563], ["Be", 0.116, 0.831, 0.5616], ["O", 0.8641, 0.6465, 0.8925], ["O", 0.7637, 0.2535, 0.6811], ["O", 0.2386, 0.7835, 0.3425], ["O", 0.4872, 0.0486, 0.5225], ["O", 0.7003, 0.8699, 0.7797], ["Be", 0.0566, 0.271, 0.6591], ["O", 0.3274, 0.1622, 0.8386], ["O", 0.2757, 0.2639, 0.315], ["O", 0.9413, 0.2056, 0.62], ["O", 0.0007, 0.6513, 0.8025], ["O", 0.6328, 0.6832, 0.857], ["Be", 0.7816, 0.7154, 0.8693], ["O", 0.7084, 0.0912, 0.589], ["O", 0.9115, 0.0841, 0.4304], ["H", 0.4348, 0.5526, 0.2881], ["H", 0.2435, 0.5864, 0.2555], ["H", 0.0809, 0.8331, 0.2269], ["H", 0.5359, 0.3579, 0.2171], ["H", 0.5325, 0.3904, 0.8948], ["H", 0.5368, 0.2826, 0.9351], ["H", 0.8334, 0.5494, 0.8989], ["H", 0.3848, 0.7266, 0.8978]]}, "definitions": "The barrier for holes is the channel's valence edge less the insulator's, and that for electrons is the insulator's conduction edge less the channel's. By our own rule, the glass's valence edge passes over one filled level for every 20 anions, which in oxides usually puts it 0.2 to 0.7 eV under the highest, and with nitrogen can put it further. Its conduction edge passes over up to as many empty levels that are spread over fewer than ten atoms.", "run_times": ["r²SCAN and HSE06 on the channel in our DFT code, 2 runs (3 to 12 atoms): 22 to 28 s each on 16 vCPUs (AMD EPYC, Intel Xeon).", "melt, quench and vibrations of the glass with PET-MAD, 6 runs (145 atoms): 2,583 to 5,007 s each on 4 vCPUs (AMD EPYC).", "r²SCAN relaxation of the glass in our DFT code, 6 runs (145 atoms): 66 to 202 s each on 16 vCPUs (AMD EPYC).", "levels of the glass in our DFT code, once with HSE06 and twice with dielectric-dependent PBE0, 6 runs (145 atoms): 202 to 421 s each on 16 vCPUs (AMD EPYC, Intel Xeon).", "melt and quench of the film with PET-MAD, 16 runs (172 atoms): 2,074 to 4,682 s each on 4 vCPUs (AMD EPYC).", "relaxation of the sheet on the film with PET-MAD and D3, 16 runs (208 atoms): 339 to 946 s each on 4 vCPUs (AMD EPYC).", "r²SCAN+rVV10 relaxation of the stack in our DFT code, 16 runs (208 atoms): 47 to 109 s each on 16 vCPUs (AMD EPYC, Intel Xeon)."]}